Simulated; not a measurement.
{"formula": "Ag13Au2", "space_group": "P-1", "property": "electric field gradients and quadrupole couplings", "method": {"name": "r²SCAN", "program": "dft", "known_error": "These runs use's own PAW data, which differ from the ground state's."}, "notes": ["The gradients are for atoms at rest. Vzz is the tensor's principal value of largest size. A coupling is the size of eQVzz/h, for the isotope's tabulated quadrupole moment Q (Stone, IAEA, INDC(NDS)-0833, 2021). A site's number counts its element's sites in the structure's order.", "Spin–orbit coupling is left out, which can move the gradients at and beside Au. In our tests it moved some heavy elements' by next to nothing, and Bi's in Bi₂Se₃ by over half."], "caution": "Some of these results are doubtful; see the notes after them.", "structure": {"cell": {"a": 5.032, "b": 7.113, "c": 7.675, "alpha": 72.13, "beta": 83.73, "gamma": 90.07}, "sites": [["Ag", "1a", 0, 0, 0], ["Ag", "2i", 0.1335, 0.2662, 0.2009], ["Ag", "2i", 0.2002, 0.3989, 0.8014], ["Ag", "2i", 0.2665, 0.5322, 0.3998], ["Ag", "2i", 0.3333, 0.6651, 0.9993], ["Ag", "2i", 0.3988, 0.7989, 0.5999], ["Ag", "2i", 0.4667, 0.933, 0.1989], ["Au", "2i", 0.0675, 0.1337, 0.6015]], "relaxed_in": "r²SCAN", "starting_structure": "a calculated one from the Alexandria database"}, "values": {"sites": {"Ag1": {"Vzz_1e21_V_per_m2": -2.22, "asymmetry": 0.38}, "Ag2": {"Vzz_1e21_V_per_m2": -1.33, "asymmetry": 0.64}, "Ag3": {"Vzz_1e21_V_per_m2": -1.66, "asymmetry": 0.26}, "Ag4": {"Vzz_1e21_V_per_m2": -1.56, "asymmetry": 0.49}, "Ag5": {"Vzz_1e21_V_per_m2": null}, "Ag6": {"Vzz_1e21_V_per_m2": -1.66, "asymmetry": 0.21}, "Ag7": {"Vzz_1e21_V_per_m2": -1.53, "asymmetry": 0.72}, "Au": {"Vzz_1e21_V_per_m2": -2.1, "asymmetry": 0.45, "Vzz_axis": "along its bonds to Ag and Au", "isotope": "197Au", "quadrupole_coupling_size_MHz": 27.7, "highest_NQR_line_MHz": 14.3}}}, "ground_state": {"method": "r²SCAN", "program": "dft", "energy_above_hull_meV_per_atom": 5, "magnetic_order": "none"}, "notes_on_the_results": {"notes": ["In 10²¹ V/m², Vzz comes out as −0.41 (asymmetry 0.19) at Ag5. That isn't given as a value, since it changes much with the k-points.", "At Au, a coarser mesh of k-points changes the gradient by 20%.", "By Löwdin's projections in the DFT code, Au's d orbitals hold 9.81 electrons, and dxy + dx²−y² − (dxz + dyz)/2 − dz² is 0.00, with z along the axis of Vzz. These counts move charge from anions to cations, so they compare only between sites with like neighbours, and to about 0.03 electron. A positive imbalance makes Vzz more positive, but uneven p orbitals, which aren't counted, often outweigh it.", "The gradient at Au is less sure than the known error says. Those of linear gold(I) were 11 to 38% too small, and those of square-planar gold(III) up to 1.9 mm/s off, most of all where the measured one is near zero.", "At Ag1, Ag2, Ag3, Ag4, Ag6 and Ag7, a coarser mesh of k-points may change the gradient by up to a quarter, or by 0.04 × 10²¹ V/m² where it is small."]}, "run_times": {"this_property": ["r²SCAN single point with electric field gradients (15 atoms, 792 k-points): 2.0 min on 16 vCPUs (Intel Xeon).", "r²SCAN single point with electric field gradients on a coarser k-mesh as a check (15 atoms, 350 k-points): 74 s on 16 vCPUs (Intel Xeon).", "r²SCAN single point (15 atoms, 350 k-points): 95 s on 16 vCPUs (Intel Xeon).", "Together these used 78 vCPU-minutes."]}}